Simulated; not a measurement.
{"formula": "FrHgCmSe3", "space_group": "Cmcm", "property": "relaxed structure and formation energy", "method": {"name": "r²SCAN+rVV10", "program": "dft", "known_error": "On compounds of Pa to Cm in our tests, with or without rVV10, it missed over 50 measured formation enthalpies by 0.07 to 0.08 eV per atom and 147 volumes by 2.2% on average."}, "notes": ["DFT took every step of the relaxation. No distortion of lower symmetry was looked for, except any that an order of spins or orbitals brings, so the crystal may be unstable against one.", "The values with spin–orbit coupling rest on a further run, with no atom moved and the spins started along c. All the others leave it out. With Pa to Cm we haven't tested the coupling's effect on the formation energy against measurement, and it can differ much between functionals and between programs.", "The hull is built from a list of measured and predicted phases of these elements, in the same method. Most of those were relaxed by a learned potential and then loosely by DFT, which in a few left the potential's cell as it was.", "The density takes Cm's mass number as 247.", "A label such as Se1 counts that element's sites, in the structure's order.", "Our list of phases has no other structure of this formula, so none was compared.", "Nearly all the compounds of Cm and Fr from which the hull is built are copies of like elements' compounds, so a missing competing phase is likelier than usual.", "Francium and curium have no stable isotopes, so this crystal is radioactive.", "Its gap is called direct or indirect in the zone of the magnetic cell, which is twice as large as the crystal's primitive cell and folds its bands.", "The gap in r²SCAN+rVV10 is typically 20 to 30% too narrow, by our tests.", "With spin–orbit coupling a gap in r²SCAN+rVV10 is usually too narrow, so it needn't be nearer the real one than the gap without.", "r²SCAN+rVV10 can choose the wrong magnetic order, or give one to a crystal that really has none."], "caution": "Some of these results are doubtful; see the notes after them.", "structure": {"cell": {"a": 4.309, "b": 16.11, "c": 11.194}, "sites": [["Fr", "4c", 0, 0.2575, 0.25], ["Hg", "4c", 0, 0.548, 0.25], ["Cm", "4a", 0, 0, 0], ["Se", "4c", 0, 0.9418, 0.25], ["Se", "8f", 0, 0.3781, 0.5434]], "relaxed_in": "r²SCAN+rVV10", "before_relaxation": {"source": "a guess, made by putting other elements into another crystal's structure, with its cell estimated from like compounds, by learned potentials and a fit to DFT's volumes", "space_group": "Cmcm", "cell": {"a": 4.389, "b": 16.373, "c": 11.351}, "sites": [["Fr", "4c", 0, 0.2553, 0.25], ["Hg", "4c", 0, 0.5433, 0.25], ["Cm", "4a", 0, 0, 0], ["Se", "4c", 0, 0.9385, 0.25], ["Se", "8f", 0, 0.3803, 0.5448]]}}, "values": {"formation_energy_eV_per_atom": -1.385, "energy_above_hull_meV_per_atom": 0, "band_gap_eV": 1.71, "gap_is_direct": true, "least_direct_gap_eV": 1.71, "density_g_per_cm3": 7.76, "volume_Å3_per_atom": 32.38, "magnetic_order": "antiferromagnetic", "kind_of_order_is_decided_in_this_method": true, "net_moment_μB_per_formula_unit": 0.0, "formation_energy_with_spin_orbit_eV_per_atom": -1.382, "band_gap_with_spin_orbit_eV": 1.54, "dimensions_of_bonding": 3, "is_polar": false, "nearest_neighbours_Å": {"Hg–Se": 2.6, "Cm–Se": 2.95, "Fr–Se": 3.67}, "neighbours": {"Fr": "8 Se (2 at 3.67, 2 at 3.82 and 4 at 3.84 Å)", "Hg": "4 Se (2 at 2.60 and 2 at 2.75 Å) [HgSe₄ tetrahedron, angles 103 to 126°]", "Cm": "6 Se at 2.95 Å [CmSe₆ octahedron, angles 86 to 94°]", "Se1": "2 Hg at 2.75 Å, 2 Cm at 2.95 Å and 2 Fr at 3.67 Å", "Se2": "1 Hg at 2.60 Å, 2 Cm at 2.95 Å and 3 Fr (1 at 3.82 and 2 at 3.84 Å)"}, "shortest_distances_of_other_pairs_Å": {"Hg–Cm": 3.62}, "lowest_mixture_of_other_formulas": [{"formula": "Fr2Hg3Se4", "space_group": "Ibam", "share_of_atoms": 0.5, "formation_energy_eV_per_atom": -0.727, "structure_is_by_analogy": true}, {"formula": "Cm2Se3", "space_group": "Pnma", "share_of_atoms": 0.278, "formation_energy_eV_per_atom": -2.073, "structure_is_by_analogy": true}, {"formula": "FrCmSe2", "space_group": "P6_3/mmc", "share_of_atoms": 0.222, "formation_energy_eV_per_atom": -1.897, "structure_is_by_analogy": true}], "energy_above_that_mixture_meV_per_atom": -24}, "notes_on_the_results": {"notes": ["Through its 4 Se, Hg shares edges with 4 Cm, and corners with 2 Hg (Hg–Se–Hg 103°). Through its 6 Se, Cm shares edges with 4 Hg and 2 Cm, and corners with 2 Cm (Cm–Se–Cm 143°). That count leaves out Fr.", "The formation energy is relative to bcc Fr (a calculated form, as the solid has never been made), solid Hg, antiferromagnetic distorted double hcp Cm and trigonal Se.", "The relaxed crystal is itself among the listed phases, one built by analogy with a form of CsSmHgSe₃.", "Its band edges weren't searched for again with spin–orbit coupling, so its gap with that may be too wide."]}, "run_times": {"relaxation_and_ground_state": ["r²SCAN+rVV10 single point, 7 runs (spin-polarised): from 88 s (12 atoms, 24 k-points, light settings) to 7.1 min (24 atoms, 12 k-points, light settings) on 4 vCPUs (Intel Xeon), summing to 24 min.", "r²SCAN+rVV10 single point, 9 runs (spin-polarised): from 24 s (24 atoms, 12 k-points, light settings) to 8.3 min (24 atoms, 60 k-points) on 16 vCPUs, summing to 23 min.", "r²SCAN+rVV10 relaxation (12 atoms, 24 k-points, spin-polarised, 8 steps): 3.1 min on 16 vCPUs (Intel Xeon).", "r²SCAN+rVV10 single point with band energies, 3 runs (24 atoms, spin-polarised): from 2.5 min (8 k-points, bands at 12 k-points) to 4.9 min (72 k-points, bands at 62 k-points) on 16 vCPUs (Intel Xeon), summing to 9.9 min.", "r²SCAN+rVV10+SOC single point with band energies (24 atoms, 8 k-points, bands at 12 k-points): 28 min on 16 vCPUs (Intel Xeon).", "Together these used 18 vCPU-hours."]}}